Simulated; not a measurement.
{"material": "amorphous SiO₂/largely crystalline HfO₂ with an oxide layer of 50% Ag and 50% Mg", "family": "dipole layers between amorphous silica and largely crystalline hafnia", "design": {"dopant": "Mg", "codopant": "Ag", "share": 50}, "added_cations_1e14_per_cm2": {"Ag": 3.63, "Mg": 3.63}, "method": "Learned potentials made this structure. NEP89 quenched the two films, and PET-MAD relaxed them, and then, with every mass set to 25 u, melted the middle of the stack at 5000 K, held it at 3200 K for 4.5 ps, cooled it to 1400 K in 9 ps and then to 100 K, and relaxed it. r²SCAN at 500 eV (PAW, Γ point, dipole correction) then relaxed it for up to 12 steps, towards 0.12 eV/Å. Atoms tagged 0 stayed where the potentials put them, and those tagged 2 moved as one body. The undoped stacks' and crystalline oxides' values were calculated beforehand in the DFT code, with the same PAW files. A threshold shift is the vacuum step of a blank, which is the same stack with a layer of HfO₂, less this stack's.", "check_against_measurements": "This method missed its check: for six elements, differences between mean shifts were 0.32 V off, where 0.25 was allowed and predicting no change gives 0.44. That supports a large change's direction, and not its size. The other quantities are unchecked. No measured shift was compared for Ag.", "limits": "There is no silicon channel, gate metal or fixed charge, and the layer was put at the interface by hand. The potentials have no explicit long-range electrostatics. PET-MAD's energies favour large dipoles more than r²SCAN's do, so it probably exaggerates differences between layers. The slab's free faces can set its gap. The melt's height is fixed by an assumed volume for each oxide, which the added thickness mostly repeats.", "note": "This is one small glass. Its step scatters from glass to glass by 0.6 to 1.2 V, depending on the layer, so only the mean of many is a prediction. A state's shares are as the DFT code divides it among the atoms, and another division would give other shares.", "zero_of_the_shifts": "The blank only adds HfO₂ to HfO₂, which should shift nothing, yet its vacuum step lies 0.26 ± 0.05 V from that of the stack with no layer, for an unknown cause. So the zero of these shifts is unsure by about that much, and those from the blank were mostly more negative than the measured ones.", "threshold_shift_of_all_cells_V": {"mean": -0.776, "standard_error": 0.081, "cells": 123, "mean_from_the_stack_with_no_layer": -0.506}, "r2SCAN": {"vacuum_step_hafnia_less_silica_eV": 0.209, "slab_gap_eV": 1.71, "highest_filled_state_shares": {"O": 0.42, "Si": 0.0, "Hf": 0.03, "Ag": 0.55, "Mg": 0.0}, "lowest_empty_state_shares": {"O": 0.41, "Si": 0.04, "Hf": 0.03, "Ag": 0.51, "Mg": 0.01}, "threshold_shift_V": -1.178, "largest_force_left_eV_per_angstrom": 0.073, "dopants": {"Ag": {"effective_coordination_number": 3.1, "oxygen_bond_angstrom": 2.302, "share_of_its_oxygens_on_Si": 0.33, "share_of_its_oxygens_on_Hf": 0.67}, "Mg": {"effective_coordination_number": 4.34, "oxygen_bond_angstrom": 2.017, "share_of_its_oxygens_on_Si": 0.64, "share_of_its_oxygens_on_Hf": 0.5}}, "Si_O_Si_bridges": 42, "oxygens_on_one_Si": 11, "O_O_bonds": 0}, "structure_from_the_learned_potentials": {"cell_angstrom": [10.5, 10.5, 28.0], "elements": "O O O Si O O Si O O Si Si Si O O Si Si O Si O Si O Si Si Si O O Si O Si O O O Si Si O O Si O O Si O O Si O O O O O O O O O O Si O Si Si O O Si O O O O O O O O Si O O O O Hf Hf O O O O O O O O Hf Hf O O Hf O O O Hf O O O O Hf Hf O O O O Hf O Hf O O O Hf O Hf Hf O O O O O Hf Hf Hf O O O Hf Hf O O Hf O Hf O O O Hf O Hf O O O O Hf O Hf O Ag O O Ag Mg O Mg Ag O O O Ag Mg Mg", "tags": "01101111001111000100001000001101110101111011110100001100111001111000101021211221222121121211111111222211122221221211122112212211122222112112221111111111111111", "positions_angstrom": [[9.99, 1.163, 5.23], [4.464, 0.964, 12.605], [10.443, 7.27, 17.217], [6.334, 0.602, 7.019], [10.154, 8.237, 9.193], [9.85, 9.283, 12.495], [0.656, 2.665, 11.847], [10.066, 1.504, 12.154], [8.33, 4.993, 7.722], [7.31, 4.896, 8.986], [10.473, 1.742, 9.138], [3.701, 7.884, 9.195], [8.146, 6.787, 11.938], [0.606, 2.808, 10.218], [10.016, 8.405, 7.61], [2.273, 7.023, 6.84], [2.165, 5.665, 5.941], [7.126, 5.878, 11.131], [5.89, 4.426, 8.306], [10.462, 2.546, 6.019], [2.137, 4.033, 8.011], [7.879, 7.685, 5.796], [4.145, 5.77, 11.264], [8.198, 4.75, 6.105], [9.816, 9.944, 7.109], [5.176, 10.099, 6.467], [4.969, 8.501, 6.689], [7.59, 0.715, 6.001], [3.637, 2.446, 12.872], [6.934, 6.408, 9.583], [8.616, 7.689, 7.234], [4.353, 2.98, 11.474], [1.268, 5.542, 11.874], [9.093, 0.174, 12.219], [2.608, 6.528, 8.364], [6.254, 1.389, 10.437], [9.007, 10.452, 5.784], [2.894, 5.495, 12.269], [3.809, 4.898, 9.919], [7.578, 0.706, 9.743], [2.052, 9.746, 11.629], [3.49, 7.952, 6.245], [2.411, 7.386, 15.389], [8.038, 0.538, 13.357], [8.846, 1.659, 9.392], [2.063, 2.202, 12.546], [8.546, 9.016, 5.032], [0.617, 6.947, 12.194], [6.987, 0.029, 8.384], [0.841, 7.789, 6.889], [8.214, 6.169, 5.262], [1.482, 3.083, 5.658], [4.013, 7.307, 10.643], [4.752, 1.454, 10.998], [6.249, 7.796, 5.951], [5.566, 3.624, 6.907], [2.39, 5.047, 9.203], [5.645, 5.661, 11.862], [0.951, 0.47, 9.43], [2.477, 4.132, 6.426], [10.492, 2.224, 7.601], [0.494, 4.2, 12.409], [3.621, 0.761, 10.07], [2.657, 9.066, 9.126], [10.09, 9.289, 18.634], [5.664, 2.043, 7.219], [4.088, 3.887, 6.278], [4.992, 8.235, 8.278], [2.252, 10.293, 10.164], [6.736, 4.058, 5.858], [1.234, 5.393, 10.224], [9.41, 3.754, 5.675], [3.456, 0.329, 20.954], [8.995, 0.455, 18.967], [2.043, 5.586, 21.439], [5.39, 5.309, 15.777], [2.645, 9.047, 19.351], [8.664, 2.087, 22.918], [8.666, 9.083, 22.919], [2.248, 3.946, 17.218], [0.928, 0.336, 21.153], [6.179, 3.837, 21.154], [0.606, 9.087, 22.965], [6.257, 5.697, 17.621], [9.96, 0.335, 22.546], [9.944, 4.096, 17.015], [10.028, 5.545, 19.082], [2.044, 9.085, 21.439], [5.089, 10.484, 17.722], [8.665, 5.587, 22.921], [7.171, 3.842, 17.506], [8.837, 3.846, 18.749], [9.963, 2.109, 18.81], [1.229, 8.453, 14.945], [7.533, 5.656, 19.319], [7.018, 9.185, 15.468], [3.447, 7.233, 18.821], [6.153, 1.934, 17.749], [8.707, 7.33, 20.961], [3.414, 9.083, 22.912], [8.708, 0.331, 20.962], [0.606, 2.086, 22.966], [8.028, 0.398, 15.324], [3.609, 7.69, 14.36], [0.816, 5.413, 17.434], [6.18, 0.338, 21.153], [3.454, 3.833, 20.956], [0.926, 3.836, 21.151], [4.707, 7.336, 22.54], [4.661, 5.382, 18.789], [7.296, 9.087, 21.446], [2.042, 2.087, 21.438], [7.542, 9.026, 19.291], [5.854, 2.086, 22.967], [2.161, 5.68, 19.172], [7.49, 2.061, 19.35], [2.248, 2.07, 19.335], [4.707, 0.335, 22.539], [9.96, 3.835, 22.545], [0.698, 9.24, 16.853], [5.179, 7.635, 17.886], [0.929, 7.335, 21.152], [6.181, 7.337, 21.155], [3.54, 3.637, 18.752], [4.707, 3.835, 22.54], [5.854, 5.585, 22.968], [2.569, 7.773, 16.999], [6.536, 9.036, 17.51], [4.642, 3.122, 16.968], [7.294, 2.087, 21.445], [3.412, 2.084, 22.909], [3.414, 5.587, 22.91], [0.607, 5.584, 22.965], [9.96, 7.335, 22.545], [2.042, 0.154, 17.266], [9.032, 7.309, 18.797], [3.456, 7.331, 20.954], [1.978, 5.826, 15.471], [9.899, 10.465, 15.93], [8.705, 3.834, 20.962], [7.295, 5.586, 21.447], [5.854, 9.088, 22.967], [3.348, 0.418, 18.798], [6.735, 1.875, 15.624], [4.06, 9.538, 13.473], [4.745, 2.03, 19.196], [4.012, 3.214, 14.203], [8.111, 8.022, 13.804], [3.381, 4.419, 15.697], [7.674, 0.367, 17.435], [9.652, 7.85, 10.995], [5.747, 7.265, 14.804], [7.661, 4.373, 10.508], [7.663, 7.229, 17.288], [8.234, 10.242, 10.863], [0.824, 2.067, 16.944], [1.142, 8.698, 12.973], [5.725, 3.437, 15.279]]}, "structure_after_r2SCAN": {"cell_angstrom": [10.5, 10.5, 28.0], "elements": "O O O Si O O Si O O Si Si Si O O Si Si O Si O Si O Si Si Si O O Si O Si O O O Si Si O O Si O O Si O O Si O O O O O O O O O O Si O Si Si O O Si O O O O O O O O Si O O O O Hf Hf O O O O O O O O Hf Hf O O Hf O O O Hf O O O O Hf Hf O O O O Hf O Hf O O O Hf O Hf Hf O O O O O Hf Hf Hf O O O Hf Hf O O Hf O Hf O O O Hf O Hf O O O O Hf O Hf O Ag O O Ag Mg O Mg Ag O O O Ag Mg Mg", "tags": "01101111001111000100001000001101110101111011110100001100111001111000101021211221222121121211111111222211122221221211122112212211122222112112221111111111111111", "positions_angstrom": [[9.99, 1.163, 5.23], [4.39, 0.945, 12.571], [9.896, 7.13, 17.11], [6.334, 0.602, 7.019], [10.144, 8.233, 9.187], [9.792, 9.282, 12.466], [0.547, 2.632, 11.843], [9.916, 1.518, 12.164], [8.33, 4.993, 7.722], [7.31, 4.896, 8.986], [10.424, 1.725, 9.133], [3.692, 7.889, 9.192], [8.096, 6.792, 11.933], [0.523, 2.787, 10.215], [10.016, 8.405, 7.61], [2.273, 7.023, 6.84], [2.165, 5.665, 5.941], [7.093, 5.878, 11.122], [5.89, 4.426, 8.306], [10.462, 2.546, 6.019], [2.137, 4.033, 8.011], [7.879, 7.685, 5.796], [4.107, 5.777, 11.257], [8.198, 4.75, 6.105], [9.816, 9.944, 7.109], [5.176, 10.099, 6.467], [4.969, 8.501, 6.689], [7.59, 0.715, 6.001], [3.507, 2.399, 12.808], [6.914, 6.406, 9.57], [8.616, 7.689, 7.234], [4.215, 2.943, 11.405], [1.22, 5.513, 11.857], [8.997, 0.145, 12.233], [2.608, 6.528, 8.364], [6.189, 1.397, 10.411], [9.007, 10.452, 5.784], [2.851, 5.48, 12.239], [3.815, 4.921, 9.896], [7.533, 0.72, 9.748], [1.997, 9.686, 11.588], [3.49, 7.952, 6.245], [1.848, 7.284, 15.266], [7.864, 0.472, 13.306], [8.792, 1.671, 9.355], [1.946, 2.093, 12.482], [8.546, 9.016, 5.032], [0.552, 6.913, 12.133], [6.987, 0.029, 8.384], [0.841, 7.789, 6.889], [8.214, 6.169, 5.262], [1.482, 3.083, 5.658], [3.996, 7.32, 10.643], [4.682, 1.43, 10.968], [6.249, 7.796, 5.951], [5.566, 3.624, 6.907], [2.388, 5.046, 9.202], [5.609, 5.651, 11.844], [0.905, 0.453, 9.407], [2.477, 4.132, 6.426], [10.492, 2.224, 7.601], [0.451, 4.172, 12.398], [3.577, 0.71, 10.03], [2.63, 9.048, 9.081], [9.518, 9.133, 18.565], [5.664, 2.043, 7.219], [4.088, 3.887, 6.278], [4.992, 8.235, 8.278], [2.2, 10.257, 10.138], [6.736, 4.058, 5.858], [1.211, 5.345, 10.203], [9.41, 3.754, 5.675], [2.866, 0.187, 20.808], [8.425, 0.318, 18.824], [1.453, 5.443, 21.293], [4.86, 5.332, 15.67], [2.018, 8.906, 19.193], [8.074, 1.945, 22.772], [8.076, 8.941, 22.773], [1.7, 3.839, 17.046], [0.338, 0.194, 21.007], [5.589, 3.695, 21.008], [0.016, 8.944, 22.819], [5.674, 5.617, 17.547], [9.37, 0.193, 22.4], [9.357, 3.974, 16.843], [9.449, 5.383, 18.929], [1.454, 8.943, 21.293], [4.507, 10.359, 17.574], [8.075, 5.445, 22.775], [6.601, 3.746, 17.284], [8.253, 3.701, 18.572], [9.381, 1.97, 18.636], [0.618, 8.32, 14.901], [6.96, 5.516, 19.173], [6.452, 9.088, 15.301], [2.869, 7.086, 18.707], [5.55, 1.781, 17.627], [8.117, 7.188, 20.815], [2.824, 8.941, 22.766], [8.118, 0.189, 20.816], [0.015, 1.944, 22.82], [7.488, 0.291, 15.228], [2.945, 7.762, 14.161], [0.242, 5.267, 17.294], [5.59, 0.196, 21.007], [2.864, 3.691, 20.809], [0.336, 3.693, 21.005], [4.117, 7.193, 22.394], [4.069, 5.262, 18.684], [6.706, 8.945, 21.3], [1.452, 1.945, 21.292], [6.958, 8.892, 19.148], [5.263, 1.944, 22.821], [1.571, 5.532, 19.026], [6.904, 1.95, 19.186], [1.664, 1.931, 19.171], [4.117, 0.193, 22.393], [9.37, 3.693, 22.399], [0.158, 9.101, 16.799], [4.622, 7.532, 17.834], [0.339, 7.193, 21.006], [5.591, 7.195, 21.009], [2.947, 3.507, 18.614], [4.117, 3.693, 22.394], [5.264, 5.443, 22.822], [2.052, 7.606, 16.87], [5.968, 8.914, 17.38], [4.112, 3.069, 16.862], [6.704, 1.945, 21.299], [2.822, 1.942, 22.763], [2.824, 5.445, 22.764], [0.017, 5.442, 22.819], [9.37, 7.193, 22.398], [1.526, 0.018, 17.09], [8.473, 7.173, 18.67], [2.866, 7.189, 20.808], [1.497, 5.711, 15.265], [9.311, 10.311, 15.945], [8.115, 3.692, 20.816], [6.705, 5.444, 21.301], [5.264, 8.946, 22.82], [2.763, 0.279, 18.657], [6.177, 1.736, 15.487], [3.894, 9.565, 13.527], [4.157, 1.895, 19.056], [3.791, 3.209, 14.118], [7.836, 7.902, 13.852], [2.932, 4.322, 15.571], [7.079, 0.232, 17.312], [9.614, 7.865, 11.005], [5.201, 7.218, 14.594], [7.653, 4.379, 10.507], [7.104, 7.125, 17.146], [8.175, 10.238, 10.84], [0.27, 1.946, 16.675], [1.088, 8.637, 12.969], [5.419, 3.475, 15.327]]}, "run_times": ["melt and quench of 2 cells with the learned potential PET-MAD, 64 runs (158 atoms): 2,712 to 5,168 s each on 4 vCPUs (AMD EPYC, Intel Xeon).", "r²SCAN relaxation, 124 runs (158 atoms): 103 to 993 s each on 16 vCPUs (AMD EPYC, Intel Xeon).", "HSE06 single point, 3 runs (158 atoms): 887 to 1,082 s each on 16 vCPUs (Intel Xeon)."]}